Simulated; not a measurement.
{"formula": "Ca2AgZn16", "space_group": "R3m", "property": "relaxed structure and formation energy", "method": {"name": "r²SCAN", "program": "dft", "known_error": "On alloys and other crystals with few anions or none in our tests, it missed measured formation enthalpies by 0.05 eV per atom and volumes by 1.5% on average. Its competing phases and elements may have used any of our builds. Put on one zero, their energies agreed within 0.13 meV per atom in nine of ten, but about one magnetic run in fifty ended in another state."}, "notes": ["A learned potential took the relaxation's first steps, and DFT finished it. No distortion of lower symmetry was looked for, except any that an order of spins or orbitals brings, so the crystal may be unstable against one.", "The hull is built from a list of measured and predicted phases of these elements, in the same method. Most of those were relaxed by a learned potential and then loosely by DFT, which in a few left the potential's cell as it was.", "In our tests the cohesive energies of 22 transition metals missed by 0.4 eV per atom on average, and a compound carries its elements' errors in proportion.", "The states at the Fermi level are averaged over about 0.1 eV.", "A label such as Ca1 counts that element's sites, in the structure's order.", "The formation energy is relative to fcc Ca, fcc Ag and hcp Zn.", "Our list of phases has no other structure of this formula, so none was compared."], "values": {"formation_energy_eV_per_atom": -0.205, "energy_above_hull_meV_per_atom": 14, "cohesive_energy_eV_per_atom": 1.81, "band_gap_eV": 0.0, "states_at_fermi_level_per_eV_per_atom": 0.29, "unenhanced_sommerfeld_coefficient_mJ_per_K2_per_mol_of_atoms": 0.68, "density_g_per_cm3": 6.76, "volume_Å3_per_atom": 15.96, "magnetic_order": "none", "dimensions_of_bonding": 3, "is_polar": true, "nearest_neighbours_Å": {"Zn–Zn": 2.56, "Ag–Zn": 2.68, "Ca–Zn": 3.04, "Ca–Ag": 3.13}, "neighbours": {"Ca1": "19 Zn at 3.04 to 3.43 Å", "Ca2": "1 Ag at 3.13 Å and 18 Zn at 3.17 to 3.45 Å", "Ag": "13 Zn at 2.68 to 2.96 Å and 1 Ca at 3.13 Å", "Zn1": "1 Ag at 2.68 Å, 12 Zn (3 at 2.68, 3 at 2.81 and 6 at 3.02 Å) and 1 Ca at 3.04 Å", "Zn2": "8 Zn at 2.56 to 2.71 Å, 1 Ag at 2.85 Å and 3 Ca (1 at 3.17, 1 at 3.38 and 1 at 3.39 Å) [distorted icosahedron]", "Zn3": "9 Zn at 2.56 to 2.68 Å, 1 Ag at 2.76 Å and 2 Ca at 3.43 and 3.45 Å [icosahedron]", "Zn4": "9 Zn at 2.56 to 2.81 Å and 3 Ca (1 at 3.19 and 2 at 3.38 Å) [distorted icosahedron]", "Zn5": "9 Zn at 2.56 to 3.02 Å, 1 Ag at 2.96 Å and 2 Ca at 3.17 and 3.18 Å"}, "lowest_mixture_of_other_formulas": [{"formula": "Ca4Zn51", "space_group": "R-3", "share_of_atoms": 0.56, "formation_energy_eV_per_atom": -0.196, "structure_is_from": "the Materials Project"}, {"formula": "CaAgZn5", "space_group": "Pnma", "share_of_atoms": 0.368, "formation_energy_eV_per_atom": -0.245, "structure_is_by_analogy": true}, {"formula": "CaZn5", "space_group": "P6/mmm", "share_of_atoms": 0.071, "formation_energy_eV_per_atom": -0.263, "structure_is_from": "the Materials Project"}], "energy_above_that_mixture_meV_per_atom": 14}, "structure": {"cell": {"a": 8.992, "c": 12.989}, "sites": [["Ca", "3a", 0, 0, 0], ["Ca", "3a", 0, 0, 0.3187], ["Ag", "3a", 0, 0, 0.5596], ["Zn", "3a", 0, 0, 0.7662], ["Zn", "9b", 0.1631, 0.8369, 0.1462], ["Zn", "9b", 0.1682, 0.8318, 0.492], ["Zn", "9b", 0.1699, 0.8301, 0.8379], ["Zn", "18c", 0.0364, 0.3694, 0.3251]], "relaxed_in": "r²SCAN", "before_relaxation": {"source": "a calculated one from the Alexandria database", "space_group": "R3m", "cell": {"a": 9.108, "c": 13.255}, "sites": [["Ca", "3a", 0, 0, 0], ["Ca", "3a", 0, 0, 0.3202], ["Ag", "3a", 0, 0, 0.5609], ["Zn", "3a", 0, 0, 0.7668], ["Zn", "9b", 0.1632, 0.8368, 0.1459], ["Zn", "9b", 0.1683, 0.8317, 0.4929], ["Zn", "9b", 0.1698, 0.8302, 0.8402], ["Zn", "18c", 0.0366, 0.3699, 0.3261]]}}, "notes_on_the_results": {"notes": ["The relaxed crystal is itself among the listed phases, one from Alexandria.", "No lower state came from starting with parallel spins."]}, "run_times": {"relaxation_and_ground_state": ["The learned potential PET-MAD, first guess at the structure, which DFT may not use (19 atoms): 15 s on 4 vCPUs (AMD EPYC).", "r²SCAN single point, 2 runs (19 atoms): 19 s (112 k-points, light settings) and 20 s (32 k-points, spin-polarised) on 4 vCPUs (AMD EPYC).", "r²SCAN single point, 3 runs (19 atoms): from 13 s (112 k-points, spin-polarised, light settings) to 18 s (400 k-points) on 16 vCPUs (AMD EPYC), summing to 45 s.", "r²SCAN relaxation (19 atoms, 175 k-points, 5 steps): 21 s on 16 vCPUs (AMD EPYC).", "r²SCAN single point with band energies (19 atoms, 175 k-points, bands at 98 k-points): 30 s on 16 vCPUs (AMD EPYC).", "Together these used 29 vCPU-minutes."]}}